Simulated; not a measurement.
{"formula": "InAlVF6", "space_group": "P312", "property": "surface energy and band edges", "of": {"face": "(2 -1 -1 4)", "termination": "2 F (out of InAlVF4), with F at 1.11 Å, InAlVF2 (out of InAlVF4) at 1.27 Å and F at 1.41 Å beneath it as cut"}, "method": {"name": "r²SCAN+U (U = 1 eV on V) on a slab", "program": "dft"}, "notes": ["The cut isn't flat, but goes round some atoms.", "The cut breaks 10.9 In–F (2.76 Å) and 3.6 V–F (2.09 Å) bonds per nm², for the two new faces together.", "With a U, the d or f electrons at a face may have several states, and no other was sought.", "The slab is bare and stoichiometric. A learned potential (PET-OMat) chose its cut and starting positions, from which r²SCAN+U relaxed it, with its middle held.", "The remaining notes are on the crystal's structure and ground state.", "In our tests on five chlorides and bromides, the gap in r²SCAN with a U was up to 1.5 eV too narrow. We have tested no fluoride, whose gap may be several eV too narrow.", "r²SCAN+U can choose the wrong magnetic order, or give one to a crystal that really has none."], "caution": "Some of these results are doubtful; see the notes after them.", "values": {"surface_energy_J_per_m2": null, "ionisation_energy_eV": null, "electron_affinity_eV": null}, "structure": {"cell": {"a": 5.258, "c": 5.931}, "sites": [["In", "1a", 0, 0, 0], ["Al", "1d", "1/3", "2/3", 0.5], ["V", "1f", "2/3", "1/3", 0.5], ["F", "6l", 0.0386, 0.3905, 0.3278]], "relaxed_in": "r²SCAN+U (U = 1 eV on V)", "starting_structure": "a calculated one from the Alexandria database", "slab": {"atoms": 108, "thickness_A": 15.5, "surface_cell": {"a": 9.11, "b": 12.07, "gamma": 90.0}}}, "ground_state": {"method": "r²SCAN+U", "program": "dft", "energy_above_hull_meV_per_atom": 60, "magnetic_order": "ferromagnetic", "kind_of_order_is_decided_in_this_method": false}, "notes_on_the_results": {"notes": ["More than 3.5 Å below the face, neighbouring atoms move 2.3 Å against each other as the slab relaxes, so it may no longer be a piece of this crystal. So its figures are unreliable, and none is given as a value.", "The remaining notes are on the crystal's structure and ground state.", "The magnetic order is undecided, since the lowest states are too close to rank with confidence.", "The gap depends on the order: in r²SCAN+U and on the same k-points, another state, with opposed spins and no net moment, has a gap that is 0.06 eV wider."], "on_the_method": {"known_error": "None applies, since it gives no value."}}, "run_times": {"this_property": ["The learned potential PET-OMat, first guess at the structure, which DFT may not use (9 atoms): 7 s on 4 vCPUs (Intel Xeon).", "The learned potential PET-OMat, screening and relaxations of candidate slabs, 3 runs (at most 96 atoms): from 85 s (1 face) to 4.5 min (13 faces) on 16 vCPUs (Intel Xeon), summing to 7.4 min.", "r²SCAN+U relaxation in a fixed cell, 10 runs (spin-polarised, cell with vacuum): from 35 s (36 atoms, 8 k-points, 5 steps) to 8.8 min (108 atoms, 4 k-points, 17 steps) on 16 vCPUs, summing to 27 min.", "r²SCAN+U single point, 15 runs (spin-polarised): from 14 s (18 atoms, 60 k-points) to 2.6 min (108 atoms, 6 k-points, cell with vacuum) on 16 vCPUs, summing to 13 min.", "r²SCAN+U single point, 2 runs (9 atoms, spin-polarised): 26 s (114 k-points) and 28 s (120 k-points) on 4 vCPUs (Intel Xeon).", "r²SCAN+U single point with band energies, 5 runs (spin-polarised, cell with vacuum): from 83 s (54 atoms, 12 k-points, bands at 18 k-points) to 9.3 min (108 atoms, 6 k-points, bands at 12 k-points) on 16 vCPUs, summing to 19 min.", "r²SCAN+U single point with band energies (9 atoms, 4×4×4 k-mesh, bands at 1 k-point, spin-polarised): 18 s on 4 vCPUs (Intel Xeon).", "HSE06 single point with band energies (9 atoms, 4×4×4 k-mesh, bands at 2 k-points, spin-polarised): 34 s on 16 vCPUs (AMD EPYC).", "HSE06 single point, 4 runs (spin-polarised, cell with vacuum): from 1.8 min (36 atoms, 6 k-points) to 2.8 min (72 atoms, 2 k-points) on 16 vCPUs, summing to 9.0 min.", "Together these used 20 vCPU-hours.", "These runs were for 5 cuts of its faces together."]}}